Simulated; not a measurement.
{"formula": "CrTiF6", "space_group": "I4/mmm", "property": "Bader charges", "method": {"name": "r²SCAN+U (U = 1 eV on Cr and 1.4 eV on Ti), with Bader's analysis of the density", "program": "our DFT code", "known_error": "In our tests on over 100 crystals, our DFT code's and VASP's mean charges of an element differed by 0.01 e in the median, and by about 0.3 e at most, in perchlorates, where our DFT code's match a calculation with all the electrons."}, "notes": ["A Bader charge is not an oxidation state: in a salt it's usually smaller, and in an alloy it also counts how the atoms share the space.", "Our own script averages the atoms' charges, and gives any maximum of the density on a bond between two like atoms of a non-metal or metalloid to those atoms.", "The remaining notes are on the crystal's structure and ground state.", "In our tests on five chlorides and bromides, the gap in r²SCAN with a U was up to 1.5 eV too narrow. We have tested no fluoride, whose gap may be several eV too narrow.", "r²SCAN+U can choose the wrong magnetic order, or give one to a crystal that really has none.", "With a U, an order of the d orbitals can distort a crystal far more than it really does."], "caution": "The crystal's structure or ground state is in some doubt; see the notes after the results.", "structure": {"cell": {"a": 5.491, "c": 8.235}, "sites": [["Cr", "2a", 0, 0, 0], ["Ti", "2b", 0, 0, 0.5], ["F", "4e", 0, 0, 0.2755], ["F", "8h", 0.2563, 0.2563, 0]], "relaxed_in": "r²SCAN+U (U = 1 eV on Cr and 1.4 eV on Ti)", "starting_structure": "a guess, made by putting other elements into another crystal's structure, and relaxing or resizing it with learned potentials"}, "values": {"mean_charges_e": {"Cr": 1.71, "Ti": 2.59, "F": -0.72}, "mean_basin_volumes_Å3": {"Cr": 10.1, "Ti": 6.5, "F": 15.8}}, "ground_state": {"method": "r²SCAN+U", "program": "our DFT code", "energy_above_hull_meV_per_atom": 78, "magnetic_order": "antiferromagnetic"}, "notes_on_the_results": {"notes": ["The basins leave out 10% of the cell, where the density is under 0.001 electrons per bohr³.", "The remaining notes are on the crystal's structure and ground state.", "The crystal's relaxation began in space group Fm-3m with 8 atoms in the primitive cell, and didn't keep that symmetry.", "The crystal lies 78 meV per atom above another structure of this formula, one from our own calculations in space group P-1."]}, "run_times": {"this_property": ["Our DFT code, r²SCAN+U single point with Bader charges (16 atoms, 216 k-points, spin-polarised): 28 s on 16 vCPUs (AMD EPYC)."]}}